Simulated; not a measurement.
{"formula": "CuNi3Se8", "space_group": "C2/m", "property": "plasma frequency and Fermi velocity", "method": {"name": "r²SCAN", "program": "The DFT code and BoltzTraP2 26.3.1", "known_error": "In our tests on 28 metals, its plasma frequencies missed the measured ones by 13% in the median and were mostly too high, most of all in the magnets Fe and FeSn, at 1.7 and 2.6 times the measured."}, "notes": ["BoltzTraP2 interpolated the bands from 1892 irreducible k-points. The sums over the Fermi surface are at 300 K, without spin–orbit coupling. The plasma frequency is Drude's, unscreened. All electrons are taken to have one mean free path λ, which isn't calculated. Correlations that make electrons heavier are left out."], "structure": {"cell": {"a": 10.002, "b": 7.117, "c": 7.821, "beta": 126.18}, "sites": [["Cu", "2a", 0, 0, 0], ["Ni", "2b", 0, 0.5, 0], ["Ni", "4f", 0.25, 0.25, 0.5], ["Se", "4i", 0.0499, 0, 0.3793], ["Se", "4i", 0.4499, 0, 0.6535], ["Se", "8j", 0.1962, 0.2503, 0.1594]], "relaxed_in": "r²SCAN", "starting_structure": "a calculated one from the Alexandria database"}, "values": {"plasma_frequency_eV": 3.23, "rms_fermi_velocity_1e5_m_per_s": 4.17, "resistivity_times_mean_free_path_1e-16_ohm_m2": 20.8, "lowest_plasma_frequency_eV": 3.12, "highest_plasma_frequency_eV": 3.39, "resistivity_times_mean_free_path_along_best_axis_1e-16_ohm_m2": 19.5, "resistivity_times_mean_free_path_along_worst_axis_1e-16_ohm_m2": 22.4}, "ground_state": {"method": "r²SCAN", "program": "dft", "energy_above_hull_meV_per_atom": 38, "magnetic_order": "none"}, "notes_on_the_results": {"notes": ["The plasma frequency is 3.39 eV along b, 3.19 normal to the ab plane and 3.12 along a, with a root mean square of 3.23. On their own k-mesh, these sums have 0.43 states per eV and atom at the Fermi level.", "The resistivity times λ is 19.5 × 10⁻¹⁶ Ω m² along b, 20.6 at 7° from the normal to the ab plane and 22.4 at 7° from a, with a harmonic mean of 20.8."]}, "run_times": {"this_property": ["r²SCAN single point with band energies, 8 runs (12 atoms, 192 k-points): from 15 s (bands at 97 k-points) to 47 s (bands at 946 k-points) on 16 vCPUs (AMD EPYC), summing to 4.4 min.", "BoltzTraP2, band interpolation and Boltzmann transport, 4 runs (12 atoms, 7 bands): from 3 s (97 irreducible k-points) to 16 s (1,892 irreducible k-points) on 4 vCPUs (AMD EPYC), summing to 27 s.", "Together these used 72 vCPU-minutes."]}}